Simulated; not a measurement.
{"formula": "AgAsSeO6", "space_group": "P312", "property": "surface energy and band edges", "of": {"face": "(1 0 -1 1)", "terminations": ["2 O, with As at 0.48 Å beneath it as cut", "2 O, with Se at 0.47 Å beneath it as cut"]}, "method": {"name": "r²SCAN on a slab, with HSE06 for the band edges that are marked so", "program": "dft", "known_error": "We haven't tested such a face's values against measurement."}, "notes": ["The surface stress is rough: in our test on one face of a metal, it went from 0.8 to 1.9 N/m with the mesh and the thickness.", "The cut breaks 6.1 Ag–O (2.46 Å), 3.1 As–O (1.84 Å) and 3.1 Se–O (1.81 Å) bonds per nm², for the two new faces together.", "The slab's two sides differ, so its energy and stress are their means, and any pair of numbers is in the order of the terminations.", "The slab is bare and stoichiometric. A learned potential (PET-OMat) chose its cut and starting positions, from which r²SCAN relaxed it, with its middle held. A reconstruction may have been missed.", "The remaining notes are on the crystal's structure and ground state.", "r²SCAN puts Cu's and Ag's filled d levels too high, so such a compound's gap is typically 0.8 to 1.5 eV too narrow, and can close."], "caution": "Some of these results are doubtful; see the notes after them.", "values": {"mean_surface_energy_J_per_m2": 0.6, "ionisation_energy_eV": null, "electron_affinity_eV": null, "mean_tensile_surface_stress_averaged_over_directions_N_per_m": 0.2, "outer_atoms_move_out_from_slab_middle_A": [{"O": {"least": -0.12, "greatest": 0.11}}, {"O": {"least": -0.07, "greatest": 0.46}}]}, "structure": {"cell": {"a": 4.823, "c": 5.36}, "sites": [["Ag", "1a", 0, 0, 0], ["As", "1d", "1/3", "2/3", 0.5], ["Se", "1f", "2/3", "1/3", 0.5], ["O", "6l", 0.38, 0.0044, 0.3081]], "relaxed_in": "r²SCAN", "starting_structure": "a calculated one from the Alexandria database", "slab": {"atoms": 54, "thickness_A": 19.8, "surface_cell": {"a": 4.82, "b": 7.21, "gamma": 70.5}}}, "ground_state": {"method": "r²SCAN", "program": "dft", "energy_above_hull_meV_per_atom": 42, "magnetic_order": "none"}, "notes_on_the_results": {"notes": ["Once relaxed, the slab seems to have an electric field inside, which tilts its levels from one face to the other. So its levels are unreliable, and aren't given as values.", "The slab has next to no gap, because its faces have states of their own or charge passes between them. Moments or a larger reconstruction could open a gap and lower the energy."]}, "run_times": {"this_property": ["The learned potential PET-OMat, first guess at the structure, which DFT may not use (9 atoms): 8 s on 4 vCPUs (Intel Xeon).", "The learned potential PET-OMat, screening and relaxations of candidate slabs, 3 runs (at most 128 atoms): from 1.8 min (1 face) to 8.2 min (13 faces) on 16 vCPUs, summing to 13 min.", "r²SCAN relaxation in a fixed cell, 8 runs (cell with vacuum): from 36 s (54 atoms, 15 k-points, 5 steps) to 4.8 min (90 atoms, 32 k-points, 10 steps) on 16 vCPUs, summing to 12 min.", "r²SCAN single point, 18 runs: from 11 s (18 atoms, 168 k-points) to 5.5 min (90 atoms, 72 k-points, cell with vacuum) on 16 vCPUs, summing to 29 min.", "r²SCAN single point, 2 runs: 14 s (9 atoms, 264 k-points) and 64 s (18 atoms, 162 k-points) on 4 vCPUs.", "r²SCAN single point with band energies, 2 runs (cell with vacuum): 92 s (72 atoms, 24 k-points, bands at 22 k-points) and 2.6 min (54 atoms, 96 k-points, bands at 29 k-points) on 16 vCPUs (AMD EPYC).", "r²SCAN single point with band energies, 2 runs (9 atoms, bands at 1 k-point): 7 s (6×6×6 k-mesh) and 12 s (180 k-points) on 4 vCPUs.", "HSE06 single point with band energies (9 atoms, 180 k-points, bands at 4 k-points): 34 s on 16 vCPUs (AMD EPYC).", "HSE06 single point, 3 runs (cell with vacuum): from 2.1 min (54 atoms, 8 k-points) to 2.8 min (54 atoms, 10 k-points) on 16 vCPUs, summing to 7.1 min.", "Together these used 18 vCPU-hours.", "These runs were for 4 cuts of its faces together."]}}